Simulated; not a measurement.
{"formula": "Mg5CuAg2", "space_group": "Pbam", "property": "electric field gradients and quadrupole couplings", "method": {"name": "r²SCAN", "program": "dft", "known_error": "In our tests on 74 crystals, 83 quadrupole couplings of various elements lay typically 10% from the measured ones, and within 25% four times in five, though small ones can be far off."}, "notes": ["The gradients are for atoms at rest. Vzz is the tensor's principal value of largest size. A coupling is the size of eQVzz/h, for the isotope's tabulated quadrupole moment Q (Stone, IAEA, INDC(NDS)-0833, 2021). A site's number counts its element's sites in the structure's order."], "caution": "Some of these results are doubtful; see the notes after them.", "values": {"sites": {"Mg1": {"Vzz_1e21_V_per_m2": -0.55, "asymmetry": 0.84, "isotope": "25Mg", "quadrupole_coupling_size_MHz": 2.66, "highest_NQR_line_MHz": 0.722}, "Mg2": {"Vzz_1e21_V_per_m2": 0.11, "asymmetry": 0.7, "isotope": "25Mg", "quadrupole_coupling_size_MHz": 0.551, "highest_NQR_line_MHz": 0.153}, "Mg3": {"Vzz_1e21_V_per_m2": 0.2, "asymmetry": 0.6, "isotope": "25Mg", "quadrupole_coupling_size_MHz": 0.97, "highest_NQR_line_MHz": 0.274}, "Cu": {"Vzz_1e21_V_per_m2": 0.68, "asymmetry": 0.81, "Vzz_axis": "at 49° to its shortest bond (to Mg)", "isotope": "63Cu", "quadrupole_coupling_size_MHz": 3.6, "highest_NQR_line_MHz": 1.99}, "Ag": {"Vzz_1e21_V_per_m2": -1.24, "asymmetry": 0.98}}}, "structure": {"cell": {"a": 5.781, "b": 11.173, "c": 4.528}, "sites": [["Mg", "2a", 0, 0, 0], ["Mg", "4g", 0.1166, 0.2687, 0], ["Mg", "4h", 0.1623, 0.6089, 0.5], ["Cu", "2c", 0, 0.5, 0], ["Ag", "4h", 0.1529, 0.8693, 0.5]], "relaxed_in": "r²SCAN", "starting_structure": "a calculated one from the Alexandria database"}, "ground_state": {"method": "r²SCAN", "program": "dft", "energy_above_hull_meV_per_atom": 36, "magnetic_order": "none"}, "notes_on_the_results": {"notes": ["By Löwdin's projections, Cu's d orbitals hold 9.87 electrons, and dxy + dx²−y² − (dxz + dyz)/2 − dz² is 0.00, with z along the axis of Vzz. These counts move charge from anions to cations, so they compare only between sites with like neighbours, and to about 0.03 electron. A positive imbalance makes Vzz more positive, but uneven p orbitals, which aren't counted, often outweigh it.", "At Mg1, Mg2, Mg3 and Ag, a coarser mesh of k-points may change the gradient by up to a quarter, or by 0.04 × 10²¹ V/m² where it is small.", "Where the asymmetry is near 1, Vzz's sign and axis say little."]}, "run_times": {"this_property": ["r²SCAN single point with electric field gradients, 2 runs (16 atoms): 18 s (288 k-points) and 33 s (640 k-points) on 16 vCPUs (Intel Xeon).", "r²SCAN single point (16 atoms, 288 k-points): 23 s on 16 vCPUs (Intel Xeon).", "Together these used 20 vCPU-minutes."]}}